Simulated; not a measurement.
{"formula": "MgCo4P2", "space_group": "P4_2/mnm", "property": "orbital make-up of the electronic states", "method": {"name": "r²SCAN, with Löwdin's projections of the states", "program": "our DFT code", "known_error": "In our tests on 61 crystals, our DFT code and VASP agreed within 0.05 eV on a centre and 1 point on a share nine times in ten, but another choice of orbitals often changes a share by 10 to 60% of itself, and typically moves a centre by 0.1 eV, or by 0.3 for an early metal's d and 0.7 for a metal's p."}, "notes": ["Our DFT code projects the states on free atoms' orbitals, made orthogonal by Löwdin's method, and our own script averages over energy, so counts and shares are approximate.", "A shell's centre is the mean energy of the middle 80% of its filled states, over all its element's atoms, and its marks are the means around their 10% and 90% points. Its count includes its share of the bonds, so a formally empty shell has one too.", "Energies are from the Fermi level, and states are counted down to −12 eV, or −17 for P 3p. A shell may have gaps between its marks, so its centre is a mean and needn't be a level. Weight in a distant band can pull a mark far out, and the centre too.", "Densities of states are of both spins, and are converged to about 5%, except beside narrow peaks and in dips. Those at the Fermi level are averaged over about 0.1 eV, so beside a steep edge they take in its tail.", "The rest of the states lies in shells that aren't named, such as most elements' outer s, or in no orbital, as between the atoms. Most metals' empty p shells aren't projected on, so their neighbours' counts and shares take in part of that weight.", "The remaining notes are on the crystal's structure and ground state.", "r²SCAN puts the magnetic metals Cr, Fe and Co too low in energy beside many of their compounds, so one that has been made can seem unstable, most of all where that element is among its competing phases.", "r²SCAN can give a metal moments that are too large, or that the real one lacks, and can choose the wrong order."], "structure": {"cell": {"a": 6.858, "c": 3.492}, "sites": [["Mg", "2a", 0, 0, 0], ["Co", "8i", 0.1664, 0.5735, 0], ["P", "4f", 0.2682, 0.2682, 0]], "relaxed_in": "r²SCAN", "starting_structure": "a calculated one from the Alexandria database"}, "values": {"filled_shells": {"Co 3d": {"electrons_per_atom": 7.9, "centre_eV": -2.04, "lower_mark_eV": -4.5, "upper_mark_eV": -0.5}, "P 3p": {"electrons_per_atom": 3.9, "centre_eV": -5.34, "lower_mark_eV": -7.2, "upper_mark_eV": -2.2}}, "states_at_the_fermi_level_per_eV_per_atom": 0.58, "mean_states_per_eV_per_atom_in_ranges_from_the_fermi_level": {"−1.5 to 0 eV": 1.27, "−0.3 to 0 eV": 0.89, "0 to 0.3 eV": 0.4, "0 to 1.5 eV": 0.56}, "shares_at_the_fermi_level_percent": {"Co 3d": 78, "P 3p": 13, "the rest": 9}, "states_at_the_fermi_level_per_eV_per_atom_of_its_element": {"Co 3d": 0.79, "P 3p": 0.26}}, "ground_state": {"method": "r²SCAN", "program": "our DFT code", "energy_above_hull_meV_per_atom": 94, "magnetic_order": "antiferromagnetic"}, "notes_on_the_results": {"notes": ["Within 1.5 eV of the Fermi level the density of states, per eV and atom and averaged over about 0.1 eV, is highest (1.70) at −0.85 eV. Within 1.5 eV of the Fermi level it is lowest (0.33) at +0.25 eV."]}, "run_times": {"this_property": ["Our DFT code, r²SCAN single point with density of states (14 atoms, 250 k-points, 1,900-point k-mesh for the density of states, spin-polarised): 45 s on 16 vCPUs (AMD EPYC)."]}}